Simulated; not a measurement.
{"formula": "Cd2Sn2As3P", "space_group": "C2", "property": "Pockels effect", "method": {"name": "r²SCAN perturbation theory for χ⁽²⁾, the Raman tensors and the Born charges, and r²SCAN+rVV10 finite displacements for the vibrations at Γ, in a clamped cell at 0 K and at low optical frequency", "program": "The DFT code, with our own scripts for combining those by Veithen, Gonze and Ghosez's formula", "known_error": "The error of these figures isn't known, since our tests against measurement counted no such run."}, "notes": ["The values leave out spin–orbit coupling.", "The remaining notes are on the crystal's structure and ground state.", "The ground state's two gaps alone don't show whether spin–orbit coupling has inverted the bands."], "caution": "Some of these results are doubtful; see the notes after them.", "structure": {"cell": {"a": 13.291, "b": 6.078, "c": 6.043, "beta": 116.79}, "sites": [["Cd", "4c", 0.1204, 0, 0.8606], ["Sn", "4c", 0.1243, 0.4886, 0.3774], ["As", "2a", 0, 0.7381, 0], ["As", "4c", 0.2502, 0.7404, 0.7494], ["P", "2b", 0, 0.2542, 0.5]], "relaxed_in": "r²SCAN+rVV10", "starting_structure": "a calculated one from the Open Quantum Materials Database"}, "values": {"largest_r_pm_per_V": null, "largest_n3r_pm_per_V": null, "largest_n3r_over_the_permittivity_along_the_field_pm_per_V": null}, "ground_state": {"method": "r²SCAN+rVV10", "program": "dft", "energy_above_hull_meV_per_atom": 2, "magnetic_order": "none"}, "notes_on_the_results": {"notes": ["This run failed a check, so its figures are only in these notes, as calculated, and aren't given as values. In r²SCAN+rVV10 the gap is only 0.17 eV, which is too small for us to rely on a response of third order. In r²SCAN+rVV10 the least direct gap is only 0.17 eV, which is too small for us to rely on a response of third order. In r²SCAN+rVV10 the least direct gap is only 0.17 eV, which is too small for us to rely on the response to a field. The response to a field didn't converge with the k-points. The DFT code puts the error of ε∞ at 2.6.", "The electrons' response keeps r²SCAN's own gap, which is about 0.2 eV on its k-mesh, though a mesh can miss the band edges. The cell is clamped, as above its acoustic resonances, so the part that a piezoelectric strain adds is left out.", "r in pm/V, with its electrons' and its ions' parts in brackets, and x along a, y along b and z normal to both: r₆₁ = +8.26 (+10.0, −1.75), r₁₂ = +7.25 (+9.26, −2.01), r₂₂ = +4.02 (+4.11, −0.09), r₄₁ = −2.84 (−3.76, +0.92), r₄₃ = −2.35 (−4.11, +1.76), r₃₂ = −2.06 (−3.93, +1.87), and the other independent entries are smaller.", "The largest coefficient for any polarisation of the light and direction of the field is 10.6 pm/V, for light polarised at θ = 80° from z and φ = 138° from x, and a field at θ = 84° from z and φ = 145° from x. The clamped permittivity along that field is 16.2.", "Of that coefficient, taken as positive, the electrons give +13.1 pm/V and the ions −2.47. The ions' largest parts come from the vibrations at 325 cm⁻¹ (−0.54 pm/V, with its kinetic energy 87% on P and 13% on Sn), 194 cm⁻¹ (−0.53 pm/V, with 72% on As and 25% on Cd) and 310 cm⁻¹ (−0.39 pm/V, with 86% on P).", "The electrons' refractive index n at low frequency is 3.623 for light polarised along b; 3.639 at θ = 20° from z and φ = 180° from x; 3.806 at θ = 70° from z and φ = 0° from x (x lies along a, and z is normal to a and b). A field E changes the refractive index n by −n³rE/2.", "The product n³r reaches 536 pm/V, for about the same light and field as r.", "The ratio of n³r to the clamped permittivity along the field reaches 33.2 pm/V, for about the same light and field as r.", "The k-points, the basis and the real-space grids leave an error of up to about 19% of the largest entry of χ⁽²⁾ or of the Raman tensors. That is the program's own bound, whose part from the k-points was 2 to 25 times the true error in our tests.", "The remaining notes are on the crystal's structure and ground state.", "In r²SCAN+rVV10, a gap as narrow as this crystal's is often half the real one, or less."]}, "run_times": {"this_property": ["r²SCAN DFPT Raman tensors and χ⁽²⁾ with their ground state, 2 runs (8 atoms, 12×12×12 non-uniform k-mesh for the field's response in a reduced basis): 68 min (5×5×5 k-mesh) and 2.9 h (4×4×4 k-mesh) on 16 vCPUs.", "r²SCAN+rVV10 finite-difference Γ-point phonons with their ground state (8 atoms, 200 k-points): 10 min on 16 vCPUs (AMD EPYC).", "r²SCAN DFPT permittivity and Born charges with their ground state, 2 runs (8 atoms): 68 min (200 k-points) and 2.4 h (720 k-points) on 32 vCPUs (AMD EPYC).", "Together these used 180 vCPU-hours."]}}